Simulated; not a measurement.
{"formula": "HoNiBi", "space_group": "F-43m", "property": "Seebeck coefficient against doping and temperature", "of": {"carriers": "holes"}, "method": {"name": "Boltzmann equation at a constant relaxation time, on r²SCAN's bands with spin–orbit coupling", "program": "VASP 6.6.1 and BoltzTraP2 26.3.1", "known_error": "In our tests on 18 doped crystals with gaps under 1 eV in r²SCAN, it missed 76 measured coefficients by 24 μV/K in the median, and nine in ten by under 100."}, "notes": ["The bands are VASP's, with its own PAW files, since our DFT code can't give spin–orbit coupling with the PAW files that we made to hold 4f in the core. So their gap without the coupling can differ from the ground state's.", "BoltzTraP2 interpolated the bands from 204 k-points that symmetry leaves distinct, and misses further points near the edges by about 2 meV.", "In an intermetallic compound of a transition metal, HSE06 can make the gap far too wide.", "Each mass is that of one parabolic band with as many holes and the same conductivity or Seebeck coefficient. Those are of the holes alone, and count the undoped crystal's own among them.", "While one sign of carrier conducts, the coefficient depends on how the relaxation time changes with energy, and not on its length. The second set of values has scattering in proportion to the density of states, which in doped crystals missed measurements by more, nearly always falling short, and sometimes had the wrong sign.", "The highest power factor is sought among the dopings of 10¹⁷ to 10²¹ per cm³ that give the coefficient the carriers' own sign, and leave the Fermi level within 0.5 eV of the gap.", "Doping only moves the Fermi level in the static crystal's bands, which is crude at 10²¹ per cm³. Phonon drag and polarons are left out, and whether the crystal can be so doped or so heated isn't calculated.", "The remaining notes are on the crystal's structure and ground state.", "Ho is calculated as trivalent, with its 4f electrons held in the core, so their moment and levels are left out. Its PAW file is pslibrary's, regenerated with an added f projector that was set by agreement with VASP.", "Without spin–orbit coupling, the gap in r²SCAN of a compound of Pb, Bi or Po can be far wider than the real one, as it is in PbTe and Bi₂Te₃.", "The ground state's values with spin–orbit coupling are our DFT code's without it, plus the changes that VASP finds in r²SCAN, since our DFT code can't add it with our PAW files that hold 4f electrons in the core."], "caution": "Some of these results are doubtful; see the notes after them.", "structure": {"cell": {"a": 6.407}, "sites": [["Ho", "4a", 0, 0, 0], ["Ni", "4c", 0.25, 0.25, 0.25], ["Bi", "4b", 0.5, 0.5, 0.5]], "relaxed_in": "r²SCAN", "starting_structure": "a calculated one from the Materials Project"}, "values": {"net_doping_per_cm3": [1e+18, 1e+19, 1e+20, 1e+21], "seebeck_coefficient_microvolt_per_K": {"300 K": [347, 248, 94, 27], "600 K": [18, 131, 158, 53], "900 K": [-13, 17, 155, 81]}, "seebeck_coefficient_with_scattering_by_density_of_states_microvolt_per_K": {"300 K": [362, 196, 56, 1], "600 K": [198, 207, 107, 6], "900 K": [131, 138, 128, 15]}, "conductivity_over_relaxation_time_1e18_per_ohm_m_s": {"300 K": [0.081, 0.67, 6.5, 48], "600 K": [1.1, 1.3, 6.2, 46], "900 K": [4.0, 4.0, 6.8, 44]}, "undoped_seebeck_coefficient_microvolt_per_K": {"300 K": 59, "600 K": 3, "900 K": -17}, "undoped_seebeck_coefficient_with_scattering_by_density_of_states_microvolt_per_K": {"300 K": 377, "600 K": 195, "900 K": 130}, "undoped_conductivity_over_relaxation_time_1e18_per_ohm_m_s": {"300 K": 0.042, "600 K": 1.1, "900 K": 4.0}, "undoped_carriers_of_each_sign_per_cm3": {"300 K": 3.9e+17, "600 K": 1e+19, "900 K": 3.8e+19}, "fermi_level_below_the_valence_band_top_eV": {"300 K": [-0.06, 0.0, 0.11, 0.42], "600 K": [-0.06, -0.04, 0.09, 0.41], "900 K": [-0.05, -0.04, 0.06, 0.38]}, "conductivity_mass_in_electron_masses": {"300 K": [0.42, 0.42, 0.43, 0.59], "600 K": [0.44, 0.44, 0.46, 0.61], "900 K": [0.48, 0.48, 0.49, 0.64]}, "seebeck_mass_in_electron_masses": {"300 K": [0.67, 0.67, 0.72, 0.88], "600 K": [0.71, 0.71, 0.74, 0.9], "900 K": [0.76, 0.76, 0.77, 0.94]}, "highest_power_factor_over_relaxation_time_1e10_W_per_m_K2_s": {"300 K": 5.8, "600 K": 16, "900 K": 30}, "doping_at_that_power_factor_per_cm3": {"300 K": 6e+19, "600 K": 2e+20, "900 K": 5e+20}, "seebeck_coefficient_at_that_power_factor_microvolt_per_K": {"300 K": 121, "600 K": 122, "900 K": 109}, "gap_of_these_bands_eV": 0.24}, "ground_state": {"method": "r²SCAN", "program": "our DFT code", "energy_above_hull_meV_per_atom": 0, "magnetic_order_without_4f_moments": "none"}, "notes_on_the_results": {"notes": ["The undoped crystal's own electrons and holes change the coefficient by 10 μV/K or more up to 10¹⁸ per cm³ at 300 K, up to 10¹⁹ at 600 K and up to 10²⁰ at 900 K, and the second set's often at heavier doping and lower temperature too. Those values, of which some even have their sign reversed, hang on the gap, and on giving electrons and holes the same relaxation time. In our DFT code and without spin–orbit coupling, HSE06 gives these bands a gap of 0.30 eV.", "The bands have a gap of 0.24 eV, against a gap of 0.30 eV without spin–orbit coupling. The 4f electrons of Ho are held in the core. That leaves out their moments, which would scatter the carriers, and their levels, which may lie in the gap and trap them.", "Within 0.3 eV of their top, the valence bands have maxima at Γ (one valley, shared by 2 bands).", "The undoped values hang on the gap, and the coefficient above all on the assumption that electrons and holes have the same relaxation time. At 900 K the two sets disagree even in its sign, so the bands alone don't settle it.", "The remaining notes are on the crystal's structure and ground state.", "The ground state's band edges weren't searched for again with spin–orbit coupling, so its gap with that may be too wide."]}, "run_times": {"this_property": ["VASP, r²SCAN single point, 2 runs (3 atoms): 23 s (4×4×4 k-mesh, light settings) and 69 s (7×7×7 k-mesh) on 4 vCPUs (AMD EPYC).", "VASP, r²SCAN single point with band energies (3 atoms, 7×7×7 k-mesh, bands at 79 k-points): 1.9 min on 4 vCPUs (AMD EPYC).", "VASP, r²SCAN+SOC single point with band energies, 4 runs (3 atoms, 7×7×7 k-mesh): from 11 min (bands at 29 k-points) to 27 min (bands at 97 k-points) on 4 vCPUs, summing to 84 min.", "BoltzTraP2, band interpolation and Boltzmann transport (3 atoms, 10 bands, 204 irreducible k-points): 17 s on 4 vCPUs (AMD EPYC).", "BoltzTraP2, band interpolation and search for valleys (3 atoms, 10 bands, 204 irreducible k-points): 14 s on 4 vCPUs (AMD EPYC).", "Together these used 5.8 vCPU-hours."]}}